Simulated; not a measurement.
{"formula": "Ba2InBi4", "space_group": "I4/mmm", "property": "orbital make-up of the electronic states", "method": {"name": "r²SCAN+rVV10, with Löwdin's projections of the states", "program": "our DFT code", "known_error": "In our tests on 61 crystals, our DFT code and VASP agreed within 0.05 eV on a centre and 1 point on a share nine times in ten, but another choice of orbitals often changes a share by 10 to 60% of itself, and typically moves a centre by 0.1 eV, or by 0.3 for an early metal's d and 0.7 for a metal's p."}, "notes": ["Our DFT code projects the states on free atoms' orbitals, made orthogonal by Löwdin's method, and our own script averages over energy, so counts and shares are approximate.", "A shell's centre is the mean energy of the middle 80% of its filled states, over all its element's atoms, and its marks are the means around their 10% and 90% points. Its count includes its share of the bonds, so a formally empty shell has one too.", "Energies are from the Fermi level, and states are counted down to −17 eV. A shell may have gaps between its marks, so its centre is a mean and needn't be a level. Weight in a distant band can pull a mark far out, and the centre too.", "Densities of states are of both spins, and are converged to about 5%, except beside narrow peaks and in dips. Those at the Fermi level are averaged over about 0.1 eV, so beside a steep edge they take in its tail.", "The rest of the states lies in shells that aren't named, such as most elements' outer s, or in no orbital, as between the atoms. Most metals' empty p shells aren't projected on, so their neighbours' counts and shares take in part of that weight.", "The empty d shell of Ba is projected on for the shares, and not for the counts.", "The d shell of Ba is wide enough to take in part of the neighbours' states, so its weight at the Fermi level can be too high.", "These states are calculated without spin–orbit coupling, which would split Ba 5p, Bi 6p and In 5p."], "structure": {"cell": {"a": 6.886, "c": 10.743}, "sites": [["Ba", "4c", 0, 0.5, 0], ["In", "2a", 0, 0, 0], ["Bi", "8f", 0.25, 0.25, 0.25]], "relaxed_in": "r²SCAN+rVV10", "starting_structure": "a calculated one from the Alexandria database"}, "values": {"filled_shells": {"Ba 5p": {"electrons_per_atom": 6.0, "centre_eV": -13.72, "lower_mark_eV": -13.9, "upper_mark_eV": -13.0}, "In 5s": {"electrons_per_atom": 1.8, "centre_eV": -4.71, "lower_mark_eV": -6.1, "upper_mark_eV": -1.0}, "In 5p": {"electrons_per_atom": 1.8, "centre_eV": null, "lower_mark_eV": null, "upper_mark_eV": -0.9}, "Bi 6s": {"electrons_per_atom": 1.9, "centre_eV": -10.47, "lower_mark_eV": -11.7, "upper_mark_eV": -7.8}, "Bi 6p": {"electrons_per_atom": 3.6, "centre_eV": -1.98, "lower_mark_eV": -4.9, "upper_mark_eV": -0.5}}, "states_at_the_fermi_level_per_eV_per_atom": 0.41, "mean_states_per_eV_per_atom_in_ranges_from_the_fermi_level": {"−1.5 to 0 eV": 0.66, "−0.3 to 0 eV": 0.48, "0 to 0.3 eV": 0.32, "0 to 1.5 eV": 0.46}, "shares_at_the_fermi_level_percent": {"Bi 6p": 70, "Ba 5d": 16, "In 5p": 6, "Bi 6s": 4, "In 5s": 2, "the rest": 3}, "states_at_the_fermi_level_per_eV_per_atom_of_its_element": {"Ba 5d": 0.22, "In 5s": 0.044, "In 5p": 0.16, "Bi 6s": 0.031, "Bi 6p": 0.51}}, "ground_state": {"method": "r²SCAN+rVV10", "program": "our DFT code", "energy_above_hull_meV_per_atom": 105, "magnetic_order": "none"}, "notes_on_the_results": {"notes": ["Part of In 5p lies far down, among the s bands, which pull its lower mark down to −11.9 eV, and can pull its centre too, which comes out at −3.00 eV, so neither is given as a value.", "Within 1.5 eV of the Fermi level the density of states, per eV and atom and averaged over about 0.1 eV, is highest (1.12) at the lower end of that range. Within 1.5 eV of the Fermi level it is lowest (0.31) at +0.15 eV."]}, "run_times": {"this_property": ["Our DFT code, r²SCAN+rVV10 single point with density of states, 2 runs (7 atoms, 7×7×7 k-mesh, 12×12×12 k-mesh for the density of states): 17 to 20 s each on 16 vCPUs (AMD EPYC).", "Of these, the runs added for the analysis of the shells (methods run: r²SCAN+rVV10) used 5.3 vCPU-minutes.", "Of these, the runs added for the analysis of the Fermi level (methods run: r²SCAN+rVV10) used 4.5 vCPU-minutes.", "A calculation may also rest on runs that weren't added for it."]}}